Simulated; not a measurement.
{"material": "amorphous SiO₂/largely crystalline HfO₂ with an oxide layer of Tc, at 10.9×10¹⁴ cations/cm²", "family": "thinner and thicker dipole layers between amorphous silica and largely crystalline hafnia", "design": {"dopant": "Tc", "codopant": null, "share": 50, "cations": 12}, "added_cations_1e14_per_cm2": {"Tc": 10.88}, "method": "Learned potentials made this structure. NEP89 quenched the two films, and PET-MAD relaxed them, and then, with every mass set to 25 u, melted the middle of the stack at 5000 K, held it at 3200 K for 4.5 ps, cooled it to 1400 K in 9 ps and then to 100 K, and relaxed it. r²SCAN at 500 eV (PAW, Γ point, dipole correction) then relaxed it for up to 12 steps, towards 0.12 eV/Å. Atoms tagged 0 stayed where the potentials put them, and those tagged 2 moved as one body. The undoped stacks' and crystalline oxides' values were calculated beforehand in the DFT code, with the same PAW files. A threshold shift is the vacuum step of a blank, which is the same stack with a layer of HfO₂, less this stack's. In trials with Tc alone, at eight cations a cell, no chain of bonds joined the silica to the hafnia in 8 of 11 cells. The shift of such a cell is that of two separate faces with the oxide between them, and not of a bonded gate stack. The blank's layer has as many cations as this one. What HSE06 adds to the blank is taken from a blank with eight. No cell was tested for whether bonds still join the silica to the hafnia.", "check_against_measurements": "At this dose the method failed its check. With La, Al and Y, mean shifts from the blank were 0.37 V off, where predicting no shift gives 0.29, though the three came out in the measured order. From the stack with no layer, which wasn't the check's zero, they were 0.20 V off. The measured values were interpolated or scaled from other doses, and the other elements and quantities are unchecked at this one. No measured shift was compared for Tc.", "limits": "There is no silicon channel, gate metal or fixed charge, and the layer was put at the interface by hand. The potentials have no explicit long-range electrostatics. PET-MAD's energies favour large dipoles more than r²SCAN's do, so it probably exaggerates differences between layers. The slab's free faces can set its gap. The melt's height is fixed by an assumed volume for each oxide, which the added thickness mostly repeats.", "note": "This is one small glass. Its step scatters from glass to glass by 0.6 to 1.2 V, depending on the layer, so only the mean of many is a prediction. A state's shares are as the DFT code divides it among the atoms, and another division would give other shares.", "zero_of_the_shifts": "The blank only adds HfO₂ to HfO₂, which should shift nothing, yet its vacuum step lies 0.41 ± 0.05 V from that of the stack with no layer, for an unknown cause. So the zero of these shifts is unsure by about that much, and those from the blank were mostly more negative than the measured ones.", "left_out_of_the_mean_because": "the gap was under 0.2 eV", "r2SCAN": {"vacuum_step_hafnia_less_silica_eV": -2.188, "slab_gap_eV": 0.007, "highest_filled_state_shares": {"Si": 0.0, "O": 1.0, "Hf": 0.0, "Tc": 0.0}, "lowest_empty_state_shares": {"Si": 0.0, "O": 0.43, "Hf": 0.03, "Tc": 0.54}, "threshold_shift_V": 1.546, "largest_force_left_eV_per_angstrom": 0.828, "dopants": {"Tc": {"effective_coordination_number": 3.82, "oxygen_bond_angstrom": 1.733, "share_of_its_oxygens_on_Si": 0.0, "share_of_its_oxygens_on_Hf": 0.41}}, "Si_O_Si_bridges": 48, "oxygens_on_one_Si": 0, "O_O_bonds": 1}, "structure_from_the_learned_potentials": {"cell_angstrom": [10.5, 10.5, 36.0], "elements": "Si Si O O Si O Si O Si Si O O O O O O Si O O Si O O Si O O O O O Si O O O O Si O O Si Si O O Si O Si Si O O Si Si O O O O O O Si O O O O O O O Si O O Si O Si Si O O Si O O O O O O Hf O Hf O O O Hf O O O O O O O Hf O O Hf O O O Hf O Hf Hf Hf Hf O Hf O Hf Hf O Hf O O O O O Hf O O Hf Hf O O Hf Hf O O O O O O O O O Hf Hf O O O Hf O Hf Hf O O O Tc O Tc O O O O O O O O O O O O Tc O O O O O Tc O O O Tc O O Tc O O O O Tc O O O Tc Tc O O O Tc Tc O O O Tc O O O", "tags": "010100001110000111011110010011111110011000011100010101100011100111101110222111122111211111221222111121221221211221212112212121111211122211211112111111111111111111111111111111111111111111111111111111", "positions_angstrom": [[4.026, 0.804, 6.329], [7.991, 3.712, 12.038], [7.85, 9.579, 5.483], [7.725, 6.648, 10.134], [6.425, 9.243, 6.24], [7.815, 1.216, 8.696], [9.622, 6.257, 6.158], [5.628, 2.714, 8.976], [4.762, 7.785, 10.992], [2.704, 2.582, 10.679], [1.186, 5.486, 11.855], [0.784, 2.546, 5.638], [5.471, 4.987, 5.689], [0.204, 5.222, 5.458], [9.85, 6.064, 7.777], [5.336, 7.63, 9.476], [6.922, 2.099, 9.727], [1.78, 10.092, 9.868], [6.724, 6.075, 7.75], [6.392, 6.416, 9.254], [10.369, 4.388, 9.897], [3.569, 3.903, 10.378], [0.372, 4.138, 11.433], [9.876, 7.841, 5.811], [8.093, 5.905, 5.648], [4.433, 9.344, 11.21], [2.8, 4.302, 5.577], [1.184, 4.244, 7.65], [7.482, 6.771, 11.747], [6.375, 1.103, 10.866], [1.528, 6.302, 9.364], [2.2, 2.084, 9.244], [7.192, 2.542, 12.906], [4.724, 4.032, 9.258], [5.678, 5.131, 9.909], [3.598, 0.368, 7.862], [8.024, 10.09, 8.606], [1.874, 6.636, 10.928], [5.963, 7.322, 11.997], [4.524, 2.376, 6.173], [1.084, 0.961, 5.941], [5.212, 10.276, 5.856], [9.383, 9.387, 6.052], [8.732, 9.47, 11.676], [9.594, 3.712, 12.324], [3.69, 1.486, 11.292], [1.238, 4.073, 6.039], [2.177, 0.593, 8.651], [4.113, 4.438, 7.83], [5.196, 0.513, 13.078], [6.049, 7.687, 5.842], [3.462, 6.832, 11.173], [2.629, 0.649, 5.46], [8.25, 9.535, 10.113], [6.642, 1.034, 12.463], [6.734, 9.429, 7.843], [9.28, 9.691, 7.658], [1.032, 0.646, 7.529], [7.754, 3.28, 10.476], [1.428, 2.914, 11.598], [1.194, 8.024, 11.345], [10.432, 10.447, 5.36], [4.257, 4.004, 6.272], [7.822, 10.429, 12.636], [7.569, 5.262, 12.374], [1.284, 9.621, 11.365], [10.26, 10.053, 11.738], [0.467, 5.274, 8.67], [3.933, 0.107, 12.086], [8.544, 7.925, 12.207], [2.378, 10.174, 12.473], [6.55, 6.152, 6.156], [5.402, 9.752, 29.829], [7.867, 8.333, 28.486], [2.852, 9.876, 29.942], [7.534, 4.115, 25.803], [1.344, 9.723, 26.35], [0.119, 1.02, 27.913], [2.462, 8.218, 25.371], [10.375, 9.904, 29.985], [9.703, 1.329, 29.632], [5.088, 4.404, 24.394], [10.471, 7.938, 27.79], [8.982, 1.992, 20.889], [9.47, 4.667, 29.499], [1.164, 5.446, 19.774], [0.89, 3.309, 21.689], [9.695, 5.94, 25.439], [9.025, 2.03, 25.722], [0.1, 4.748, 27.819], [2.963, 6.534, 29.87], [7.892, 4.481, 28.315], [4.529, 1.039, 26.089], [0.467, 2.992, 29.778], [8.336, 6.359, 29.96], [6.623, 9.938, 28.259], [0.864, 1.874, 23.899], [6.974, 0.297, 21.97], [5.154, 5.17, 27.7], [7.224, 1.294, 20.32], [5.431, 1.277, 28.023], [5.838, 8.326, 25.574], [4.106, 8.216, 29.38], [1.796, 2.988, 28.253], [7.614, 0.745, 24.795], [2.619, 8.243, 27.966], [1.508, 9.939, 28.336], [3.463, 2.441, 23.034], [4.158, 1.029, 29.633], [0.256, 0.85, 25.675], [0.938, 5.988, 22.491], [9.529, 8.008, 29.537], [0.276, 6.419, 29.841], [7.332, 7.171, 26.412], [2.697, 4.781, 28.025], [9.937, 8.01, 22.088], [5.684, 1.72, 30.641], [3.741, 5.158, 25.99], [3.291, 4.965, 21.491], [8.554, 2.939, 30.341], [6.832, 6.308, 28.442], [9.523, 6.062, 23.344], [7.942, 0.849, 28.911], [3.671, 3.006, 26.08], [4.226, 4.916, 29.534], [9.748, 3.988, 25.944], [2.358, 4.44, 24.569], [4.403, 9.653, 22.235], [4.409, 6.943, 25.246], [3.383, 2.993, 29.703], [8.467, 7.689, 23.973], [5.342, 8.284, 27.703], [6.701, 3.306, 20.615], [5.455, 6.745, 29.816], [2.636, 1.125, 28.111], [1.59, 6.443, 28.271], [9.723, 2.363, 22.666], [0.503, 8.059, 24.578], [5.915, 4.272, 30.32], [6.439, 10.302, 26.33], [8.193, 9.221, 22.53], [6.827, 9.45, 24.113], [9.329, 7.958, 25.814], [6.744, 2.786, 29.401], [2.589, 1.009, 25.288], [9.565, 9.538, 17.562], [9.647, 7.342, 19.217], [1.634, 4.857, 21.264], [6.853, 0.656, 15.601], [2.531, 2.648, 24.385], [4.098, 9.544, 25.598], [6.895, 5.95, 19.869], [2.604, 1.3, 17.504], [3.195, 8.973, 14.986], [1.178, 10.107, 22.432], [1.032, 0.232, 15.741], [0.616, 8.199, 14.441], [4.398, 7.861, 20.192], [6.738, 8.079, 21.621], [4.729, 9.443, 17.288], [8.579, 9.716, 20.247], [4.13, 6.837, 14.016], [8.775, 8.705, 18.79], [2.116, 6.424, 26.255], [8.647, 4.214, 18.768], [9.842, 4.04, 23.9], [1.796, 8.136, 20.763], [4.781, 6.684, 17.28], [7.837, 4.607, 20.183], [2.657, 3.259, 19.534], [5.907, 1.899, 24.975], [3.026, 0.633, 20.225], [6.743, 3.924, 24.274], [5.065, 1.996, 18.952], [6.981, 3.229, 16.495], [5.677, 8.08, 17.012], [1.558, 8.178, 17.032], [7.442, 5.302, 23.443], [0.927, 2.825, 26.321], [9.124, 9.979, 25.85], [5.325, 8.999, 20.995], [0.16, 1.685, 18.44], [1.153, 3.218, 16.271], [7.654, 2.607, 23.371], [1.243, 8.438, 22.306], [3.359, 1.794, 19.052], [9.385, 1.768, 16.102], [8.998, 5.024, 21.466], [6.257, 8.074, 15.435], [0.742, 1.714, 16.861], [1.605, 8.988, 15.555], [2.643, 7.99, 23.337], [7.643, 1.114, 18.267], [7.166, 8.15, 18.169], [7.69, 1.715, 16.6], [5.807, 10.158, 19.776], [3.325, 5.977, 14.272], [9.206, 0.442, 23.41]]}, "structure_after_r2SCAN": {"cell_angstrom": [10.5, 10.5, 36.0], "elements": "Si Si O O Si O Si O Si Si O O O O O O Si O O Si O O Si O O O O O Si O O O O Si O O Si Si O O Si O Si Si O O Si Si O O O O O O Si O O O O O O O Si O O Si O Si Si O O Si O O O O O O Hf O Hf O O O Hf O O O O O O O Hf O O Hf O O O Hf O Hf Hf Hf Hf O Hf O Hf Hf O Hf O O O O O Hf O O Hf Hf O O Hf Hf O O O O O O O O O Hf Hf O O O Hf O Hf Hf O O O Tc O Tc O O O O O O O O O O O O Tc O O O O O Tc O O O Tc O O Tc O O O O Tc O O O Tc Tc O O O Tc Tc O O O Tc O O O", "tags": "010100001110000111011110010011111110011000011100010101100011100111101110222111122111211111221222111121221221211221212112212121111211122211211112111111111111111111111111111111111111111111111111111111", "positions_angstrom": [[4.026, 0.804, 6.329], [7.991, 3.719, 12.026], [7.85, 9.579, 5.483], [7.714, 6.655, 10.133], [6.425, 9.243, 6.24], [7.815, 1.216, 8.696], [9.622, 6.257, 6.158], [5.628, 2.714, 8.976], [4.758, 7.777, 11.004], [2.708, 2.578, 10.686], [1.18, 5.485, 11.862], [0.784, 2.546, 5.638], [5.471, 4.987, 5.689], [0.204, 5.222, 5.458], [9.85, 6.064, 7.777], [5.321, 7.622, 9.481], [6.922, 2.101, 9.721], [1.791, 10.086, 9.866], [6.724, 6.075, 7.75], [6.384, 6.416, 9.253], [10.372, 4.388, 9.899], [3.574, 3.895, 10.381], [0.374, 4.135, 11.433], [9.876, 7.841, 5.811], [8.093, 5.905, 5.648], [4.442, 9.341, 11.218], [2.8, 4.302, 5.577], [1.184, 4.244, 7.65], [7.478, 6.778, 11.745], [6.367, 1.108, 10.859], [1.533, 6.294, 9.372], [2.198, 2.079, 9.253], [7.191, 2.551, 12.892], [4.725, 4.03, 9.256], [5.678, 5.128, 9.908], [3.598, 0.368, 7.862], [8.024, 10.09, 8.606], [1.874, 6.632, 10.937], [5.955, 7.306, 12.004], [4.524, 2.376, 6.173], [1.084, 0.961, 5.941], [5.212, 10.276, 5.856], [9.383, 9.387, 6.052], [8.734, 9.471, 11.661], [9.593, 3.706, 12.319], [3.685, 1.48, 11.307], [1.238, 4.073, 6.039], [2.177, 0.593, 8.651], [4.113, 4.438, 7.83], [5.207, 0.529, 13.08], [6.049, 7.687, 5.842], [3.459, 6.827, 11.194], [2.629, 0.649, 5.46], [8.245, 9.527, 10.105], [6.647, 1.043, 12.451], [6.734, 9.429, 7.843], [9.28, 9.691, 7.658], [1.032, 0.646, 7.529], [7.757, 3.28, 10.469], [1.432, 2.914, 11.602], [1.195, 8.022, 11.349], [10.432, 10.447, 5.36], [4.257, 4.004, 6.272], [7.832, 10.445, 12.607], [7.58, 5.268, 12.366], [1.286, 9.617, 11.358], [10.262, 10.049, 11.724], [0.467, 5.274, 8.67], [3.943, 0.1, 12.093], [8.542, 7.932, 12.204], [2.379, 10.171, 12.47], [6.55, 6.152, 6.156], [5.349, 9.955, 29.914], [7.815, 8.536, 28.571], [2.8, 10.079, 30.027], [7.695, 4.333, 25.773], [1.278, 9.873, 26.463], [0.075, 1.238, 28.012], [2.459, 8.468, 25.427], [10.322, 10.106, 30.07], [9.651, 1.532, 29.717], [5.116, 4.655, 24.54], [10.394, 8.123, 27.877], [9.18, 2.094, 20.908], [9.418, 4.869, 29.584], [1.374, 5.523, 19.916], [0.955, 3.498, 21.779], [9.771, 6.188, 25.379], [9.105, 2.253, 25.673], [0.027, 4.965, 27.881], [2.911, 6.736, 29.954], [7.839, 4.684, 28.4], [4.483, 1.276, 26.15], [0.414, 3.195, 29.863], [8.284, 6.562, 30.045], [6.571, 10.14, 28.344], [0.844, 2.011, 23.988], [7.103, 0.304, 21.471], [5.118, 5.359, 27.821], [7.622, 1.355, 19.943], [5.379, 1.48, 28.108], [5.814, 8.519, 25.623], [4.054, 8.418, 29.465], [1.744, 3.191, 28.338], [7.643, 0.948, 24.933], [2.567, 8.445, 28.051], [1.456, 10.142, 28.42], [3.54, 2.619, 23.102], [4.106, 1.232, 29.718], [0.327, 1.075, 25.756], [0.914, 6.265, 22.628], [9.476, 8.211, 29.622], [0.224, 6.622, 29.926], [7.311, 7.391, 26.49], [2.644, 4.983, 28.11], [9.822, 8.231, 22.157], [5.632, 1.922, 30.725], [3.61, 5.345, 25.997], [3.304, 5.085, 21.749], [8.502, 3.142, 30.426], [6.78, 6.51, 28.527], [9.371, 6.272, 23.298], [7.89, 1.052, 28.996], [3.665, 3.216, 26.243], [4.174, 5.119, 29.619], [9.86, 4.23, 25.844], [2.267, 4.666, 24.698], [4.544, 9.728, 21.401], [4.348, 7.176, 25.313], [3.33, 3.196, 29.788], [8.349, 7.895, 24.087], [5.295, 8.491, 27.782], [7.189, 3.556, 20.151], [5.402, 6.948, 29.901], [2.584, 1.327, 28.196], [1.537, 6.646, 28.356], [9.726, 2.467, 22.745], [0.501, 8.408, 24.536], [5.862, 4.475, 30.405], [6.447, 10.468, 26.401], [8.066, 9.412, 22.589], [6.698, 9.75, 24.064], [9.328, 8.156, 25.834], [6.691, 2.989, 29.486], [2.524, 1.141, 25.424], [10.526, 9.874, 17.407], [10.082, 7.6, 18.81], [1.652, 5.07, 21.497], [7.661, 0.714, 15.356], [2.66, 2.78, 24.481], [4.1, 9.754, 25.708], [7.402, 6.179, 19.217], [3.576, 2.155, 16.968], [3.703, 8.673, 14.407], [0.979, 10.364, 22.292], [2.137, 0.427, 15.396], [0.944, 8.414, 14.614], [4.793, 7.657, 19.699], [6.937, 8.118, 21.418], [5.339, 9.962, 16.46], [9.008, 9.962, 19.722], [4.336, 5.435, 14.249], [9.399, 9.036, 18.317], [2.043, 6.696, 26.333], [9.378, 4.421, 18.661], [9.812, 4.252, 23.81], [1.729, 8.236, 20.931], [5.515, 7.254, 16.783], [8.28, 4.888, 19.832], [3.449, 3.302, 19.554], [5.974, 2.165, 25.177], [3.33, 0.595, 19.307], [6.735, 4.073, 24.323], [5.776, 1.928, 18.89], [7.932, 3.372, 15.96], [6.331, 8.623, 16.264], [2.523, 8.486, 16.862], [7.441, 5.417, 23.37], [0.95, 3.023, 26.426], [9.113, 10.184, 25.903], [5.637, 8.897, 20.429], [1.103, 2.112, 17.887], [1.788, 3.468, 15.398], [7.61, 2.71, 23.411], [1.147, 8.704, 22.422], [4.046, 1.986, 18.683], [10.222, 1.762, 15.69], [9.127, 5.41, 21.302], [6.732, 8.438, 14.651], [1.686, 2.064, 16.306], [2.328, 9.103, 15.308], [2.669, 8.497, 23.391], [8.422, 1.43, 17.941], [7.973, 8.7, 17.257], [8.558, 1.843, 16.227], [6.334, 9.895, 19.174], [3.604, 4.491, 14.095], [9.05, 0.583, 23.402]]}, "run_times": ["melt and quench of 2 cells with the learned potential PET-MAD, 64 runs (198 atoms): 2,517 to 8,341 s each on 4 vCPUs (AMD EPYC, Intel Xeon).", "r²SCAN relaxation, 91 runs (198 atoms): 390 to 1,770 s each on 16 vCPUs (AMD EPYC, Intel Xeon).", "HSE06 single point (198 atoms): 1,706 s on 16 vCPUs (AMD EPYC).", "r²SCAN relaxation, 2 runs (198 atoms): 1,779 to 1,845 s each on 16 vCPUs (AMD EPYC, Intel Xeon)."]}